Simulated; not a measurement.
{"formula": "Ba3Ca2Si2N6", "space_group": "C2/c", "property": "vacancy", "of": {"defect": "Si vacancy", "charge": 0}, "method": {"name": "r²SCAN supercell, relaxed in a fixed cell", "program": "dft", "known_error": "In 25 pure metals the vacancy's energy was 0.3 eV from the measured one on average and up to 1.1 eV off, and five vacancies other than O's in compounds with a gap were 0.2 to 1.1 eV too low; no alloy or metallic compound was checked, and of magnetic compounds only two oxides, whose O vacancies were 0.3 and 0.9 eV too high."}, "notes": ["Those differ slightly, which adds to the error of any difference between the runs, and can by itself fail a check.", "It is in a supercell of 78 atoms that repeats every 10.1 Å.", "In the compound the chemical potential of Si is at most its element's, and wherever it is lower, the vacancy costs less by as much.", "Only the neutral defect was calculated, though in a crystal with a gap a charged one may cost less.", "The remaining notes are on the crystal's structure and ground state.", "The gap in r²SCAN is typically 20 to 30% too narrow, by our tests."], "values": {"formation_energy_with_its_atom_put_in_its_element_eV": 7.35, "the_same_with_no_atom_moved_eV": 10.7, "element_as": "Si (space group Fd-3m)", "change_of_net_moment_muB": 2.0}, "structure": {"cell": {"a": 10.06, "b": 6.833, "c": 13.288, "beta": 101.51}, "sites": [["Ba", "4e", 0, 0.0964, 0.25], ["Ba", "8f", 0.0599, 0.2373, 0.9923], ["Ca", "8f", 0.152, 0.4406, 0.7174], ["Si", "8f", 0.221, 0.3511, 0.4205], ["N", "8f", 0.0637, 0.4535, 0.3707], ["N", "8f", 0.1671, 0.1036, 0.6613], ["N", "8f", 0.2126, 0.0908, 0.4461]], "relaxed_in": "r²SCAN", "starting_structure": "a calculated one from the Materials Project"}, "ground_state": {"method": "r²SCAN", "program": "dft", "energy_above_hull_meV_per_atom": 0, "magnetic_order": "none"}, "notes_on_the_results": {"notes": ["Relaxing moves the nearest atoms: 4 N by between 0.30 Å inwards and 0.37 Å outwards. That counts only the distance from the site, and the whole move is up to 1.69 Å. The distances that shorten by 0.4 Å or more, to under 3.6 Å, are 1 N–N from 2.85 to 1.25 Å, 1 Ba–N from 3.32 to 2.89 Å, 1 Ba–N from 4.32 to 2.98 Å, 1 Ba–N from 3.90 to 3.32 Å and 1 Ba–N from 5.06 to 3.36 Å.", "The crystal's gap in r²SCAN is 1.98 eV, and the vacancy leaves 1.0 electrons in it, about 0.4 eV above the valence band, and 1.0 electrons in it, about 0.8 eV above the valence band, and 1.0 empty states in it, about 1.4 eV above the valence band. Further empty levels lie down to about 0.2 eV under the conduction band, and further filled levels lie up to about 0.2 eV above the valence band.", "A learned potential (PET-OMat) gave DFT its first guess. It also pushed the atoms around this vacancy to look for other minima, and the lowest that it reached in that way led DFT to a higher form. Ten further starting structures for DFT had a new bond or two between the vacancy's anions, or one anion moved into the empty site. Those gave no clearly lower form. A single point with spin on the lowest form without it kept its moment, but lay higher, so that form was also relaxed with spin. That gave the lowest form. Such a search can miss a still lower form. Also relaxed: the same site from a pushed guess, 0.10 eV higher (its largest move is N's 1.74 Å, its shortest new contact is N–N at 1.24 Å and its highest filled level lies about 0.7 eV above the valence band); the same site from a starting structure with an anion in the empty site, 0.35 eV higher (its largest move is N's 2.26 Å, its shortest new contact is N–N at 1.34 Å and its highest filled level lies about 1.3 eV above the valence band); the same site from a starting structure with an anion in the empty site, 0.44 eV higher (its largest move is N's 2.21 Å, its shortest new contact is N–N at 1.32 Å and its highest filled level lies about 1.3 eV above the valence band); the same site from a starting structure with an anion in the empty site, 0.52 eV higher; the same site from a starting structure with an anion in the empty site, 0.77 eV higher; the same site from a starting structure with bonded anions, 0.78 eV higher; the same site from a starting structure with bonded anions, 1.28 eV higher; the same site from the undistorted crystal, 2.36 eV higher; the same site from a starting structure with bonded anions, 2.70 eV higher; the same site from a starting structure with bonded anions, 2.85 eV higher. Part of that comparison is only on the relaxation's coarser k-points."]}, "run_times": {"this_property": ["The learned potential PET-OMat, relaxations of a supercell with a vacancy (77 atoms, 1 defect position): 87 s on 16 vCPUs (AMD EPYC).", "r²SCAN relaxation in a fixed cell, 16 runs (77 atoms, 5 k-points): from 42 s (10 steps) to 2.1 min (29 steps) on 16 vCPUs (AMD EPYC), summing to 17 min.", "r²SCAN single point, 29 runs (77 atoms): from 18 s (5 k-points) to 71 s (12 k-points) on 16 vCPUs, summing to 17 min.", "r²SCAN single point, 2 runs (26 atoms): 12 s (15 k-points) and 20 s (36 k-points) on 4 vCPUs (AMD EPYC).", "r²SCAN single point (77 atoms, 5 k-points, spin-polarised): 2.1 min on 16 vCPUs (AMD EPYC).", "r²SCAN relaxation in a fixed cell, 2 runs (77 atoms, 5 k-points, spin-polarised): 67 s (2 steps) and 3.9 min (8 steps) on 16 vCPUs (Intel Xeon).", "r²SCAN relaxation in a fixed cell (78 atoms, 5 k-points, 5 steps): 66 s on 4 vCPUs (Intel Xeon).", "r²SCAN single point, 7 runs (77 atoms, spin-polarised): from 2.1 min (5 k-points) to 8.0 min (12 k-points) on 4 vCPUs (Intel Xeon), summing to 33 min.", "Together these used 14 vCPU-hours.", "Its runs, timed or not, include those on the perfect crystal, but not any shared ones behind its element's energy."]}}